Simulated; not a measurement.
{"formula": "ScTi2", "space_group": "Cmcm", "property": "orbital make-up of the electronic states", "method": {"name": "r²SCAN, with Löwdin's projections of the states", "program": "our DFT code", "known_error": "In our tests on 61 crystals, our DFT code and VASP agreed within 0.05 eV on a centre and 1 point on a share nine times in ten, but another choice of orbitals often changes a share by 10 to 60% of itself, and typically moves a centre by 0.1 eV, or by 0.3 for an early metal's d and 0.7 for a metal's p."}, "notes": ["Our DFT code projects the states on free atoms' orbitals, made orthogonal by Löwdin's method, and our own script averages over energy, so counts and shares are approximate.", "A shell's centre is the mean energy of the middle 80% of its filled states, over all its element's atoms, and its marks are the means around their 10% and 90% points. Its count includes its share of the bonds, so a formally empty shell has one too.", "Energies are from the Fermi level, and states are counted down to −17 eV. A shell may have gaps between its marks, so its centre is a mean and needn't be a level. Weight in a distant band can pull a mark far out, and the centre too.", "Densities of states are of both spins, and are converged to about 5%, except beside narrow peaks and in dips. Those at the Fermi level are averaged over about 0.1 eV, so beside a steep edge they take in its tail.", "The rest of the states lies in shells that aren't named, such as most elements' outer s, or in no orbital, as between the atoms. Most metals' empty p shells aren't projected on, so their neighbours' counts and shares take in part of that weight.", "The d shell of Sc is wide enough to take in part of the neighbours' states, so its weight in the filled states and at the Fermi level can be too high."], "caution": "The crystal's structure or ground state is in some doubt; see the notes after the results.", "values": {"filled_shells": {"Sc 3d": {"electrons_per_atom": 1.9, "centre_eV": -1.14, "lower_mark_eV": -2.3, "upper_mark_eV": -0.3}, "Ti 3d": {"electrons_per_atom": 2.9, "centre_eV": -1.02, "lower_mark_eV": -2.1, "upper_mark_eV": -0.3}}, "states_at_the_fermi_level_per_eV_per_atom": 0.46, "mean_states_per_eV_per_atom_in_ranges_from_the_fermi_level": {"−1.5 to 0 eV": 1.43, "−0.3 to 0 eV": 1.0, "0 to 0.3 eV": 0.56, "0 to 1.5 eV": 1.51}, "shares_at_the_fermi_level_percent": {"Ti 3d": 70, "Sc 3d": 17, "the rest": 13}, "states_at_the_fermi_level_per_eV_per_atom_of_its_element": {"Sc 3d": 0.23, "Ti 3d": 0.48}}, "structure": {"cell": {"a": 9.68, "b": 5.122, "c": 4.778}, "sites": [["Sc", "4c", 0, 0.1948, 0.25], ["Ti", "8g", 0.1823, 0.6677, 0.25]], "relaxed_in": "r²SCAN", "starting_structure": "a calculated one from the Open Quantum Materials Database"}, "ground_state": {"method": "r²SCAN", "program": "our DFT code", "energy_above_hull_meV_per_atom": 58, "magnetic_order": "antiferromagnetic"}, "notes_on_the_results": {"notes": ["Within 1.5 eV of the Fermi level the density of states, per eV and atom and averaged over about 0.1 eV, is highest (2.49) at +1.05 eV. Within 1.5 eV of the Fermi level it is lowest (0.43) at +0.05 eV.", "The remaining notes are on the crystal's structure and ground state.", "Only some starts reach its moments, and DFT often gives such a metal moments that the real one lacks, so this one's may not be real."]}, "run_times": {"this_property": ["Our DFT code, r²SCAN single point with density of states (6 atoms, 8×8×8 k-mesh, 3,150-point k-mesh for the density of states, spin-polarised): 72 s on 16 vCPUs (AMD EPYC)."]}}